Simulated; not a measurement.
{"formula": "Y5BTe4", "space_group": "I4", "property": "orbital make-up of the electronic states", "method": {"name": "r²SCAN+rVV10, with Löwdin's projections of the states", "program": "our DFT code", "known_error": "In our tests on 61 crystals, our DFT code and VASP agreed within 0.05 eV on a centre and 1 point on a share nine times in ten, but another choice of orbitals often changes a share by 10 to 60% of itself, and typically moves a centre by 0.1 eV, or by 0.3 for an early metal's d and 0.7 for a metal's p."}, "notes": ["Our DFT code projects the states on free atoms' orbitals, made orthogonal by Löwdin's method, and our own script averages over energy, so counts and shares are approximate.", "A shell's centre is the mean energy of the middle 80% of its filled states, over all its element's atoms, and its marks are the means around their 10% and 90% points. Its count includes its share of the bonds, so a formally empty shell has one too.", "Energies are from the Fermi level, and states are counted down to −17 eV. A shell may have gaps between its marks, so its centre is a mean and needn't be a level. Weight in a distant band can pull a mark far out, and the centre too.", "Densities of states are of both spins, and are converged to about 5%, except beside narrow peaks and in dips. Those at the Fermi level are averaged over about 0.1 eV, so beside a steep edge they take in its tail.", "The rest of the states lies in shells that aren't named, such as most elements' outer s, or in no orbital, as between the atoms. Most metals' empty p shells aren't projected on, so their neighbours' counts and shares take in part of that weight.", "The d shell of Y is wide enough to take in part of the neighbours' states, so its weight in the filled states and at the Fermi level can be too high.", "These states are calculated without spin–orbit coupling, which would split Te 5p."], "values": {"filled_shells": {"Y 4d": {"electrons_per_atom": 2.1, "centre_eV": -3.08, "lower_mark_eV": null, "upper_mark_eV": -0.5}, "B 2p": {"electrons_per_atom": 2.7, "centre_eV": -1.48, "lower_mark_eV": -2.3, "upper_mark_eV": -1.2}, "Te 5s": {"electrons_per_atom": 1.6, "centre_eV": -12.58, "lower_mark_eV": -13.0, "upper_mark_eV": -12.1}, "Te 5p": {"electrons_per_atom": 4.6, "centre_eV": -4.22, "lower_mark_eV": -5.5, "upper_mark_eV": -3.0}}, "states_at_the_fermi_level_per_eV_per_atom": 0.4, "mean_states_per_eV_per_atom_in_ranges_from_the_fermi_level": {"−1.5 to 0 eV": 0.37, "−0.3 to 0 eV": 0.33, "0 to 0.3 eV": 0.53, "0 to 1.5 eV": 0.6}, "shares_at_the_fermi_level_percent": {"Y 4d": 85, "Te 5p": 6, "B 2p": 3, "Te 5s": 1, "the rest": 5}, "states_at_the_fermi_level_per_eV_per_atom_of_its_element": {"Y 4d": 0.68, "B 2p": 0.11, "Te 5s": 0.005, "Te 5p": 0.058}}, "structure": {"cell": {"a": 9.532, "c": 6.008}, "sites": [["Y", "2a", 0, 0, 0], ["Y", "8c", 0.0915, 0.254, 0.4794], ["B", "2a", 0, 0, 0.4656], ["Te", "8c", 0.0877, 0.3083, 0.9797]], "relaxed_in": "r²SCAN+rVV10", "starting_structure": "a calculated one from the Alexandria database"}, "ground_state": {"method": "r²SCAN+rVV10", "program": "our DFT code", "energy_above_hull_meV_per_atom": 37, "magnetic_order": "none"}, "notes_on_the_results": {"notes": ["Part of Y 4d lies far down, among the s bands, which pull its lower mark down to −8.3 eV, so that isn't given as a value.", "Within 1.5 eV of the Fermi level the density of states, per eV and atom and averaged over about 0.1 eV, is highest (1.54) at −1.45 eV. It stays above half of that from −1.63 to −1.27 eV, which reaches beyond those 1.5 eV. Within 1.5 eV of the Fermi level it is lowest (0.030) at −1.00 eV."]}, "run_times": {"this_property": ["Our DFT code, r²SCAN+rVV10 single point with density of states (10 atoms, 7×7×7 k-mesh, 13×13×13 k-mesh for the density of states): 83 s on 16 vCPUs (AMD EPYC)."]}}